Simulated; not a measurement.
{"formula": "CaFe3Ti4O12", "space_group": "Im-3", "property": "electronic permittivity and Born charges", "method": {"name": "HSE06 perturbation theory, with the ions held, on the structure from r²SCAN+U (U = 2.5 eV on Fe and 1.4 eV on Ti), in its magnetic order", "program": "dft", "known_error": "In our tests of HSE06 on 15 magnetic insulators, beside four in which it gave no value or didn't finish, the electronic permittivity was typically 6% from the measured one, and no crystal's mean error was much over 10%, except in two compounds of Eu, whose values were 20 and 51% too high."}, "notes": ["The indices and the reflectance, at normal incidence, hold well below the gap and above the vibrations, and the polarisability is by Clausius and Mossotti's relation.", "Tensors have x along a and y in the plane of a and b, and a Born tensor is that of the atom at its site's listed position, with a row for each direction of the field.", "The remaining notes are on the crystal's structure and ground state.", "The measured crystal that matches it was made under high pressure, and may be only metastable at normal pressure.", "In our tests on oxides, the gap in r²SCAN with a U missed measured ones by 0.5 eV on average, and was about as often too wide as too narrow.", "r²SCAN+U can choose the wrong magnetic order, or give one to a crystal that really has none."], "caution": "Some of these results are doubtful; see the notes after them.", "values": {"electronic_permittivity": 5.78, "refractive_index": 2.4, "principal_refractive_indices": [2.404, 2.404, 2.404], "birefringence": 0.0, "reflectance_below_the_gap": 0.17, "electronic_polarisability_Å3_per_formula_unit": 30.7, "electronic_permittivity_tensor": [[5.78, 0, 0], [0, 5.78, 0], [0, 0, 5.78]], "born_charges_e": [{"site": "Ca", "mean": 2.52}, {"site": "Fe", "mean": 2.25, "tensor": [[2.61, 0, 0], [0, 1.5, 0], [0, 0, 2.65]]}, {"site": "Ti", "mean": 6.6, "tensor": [[6.6, 0.4, -0.59], [-0.59, 6.6, 0.4], [0.4, -0.59, 6.6]]}, {"site": "O", "mean": -2.97, "tensor": [[-4.87, 0, 0], [0, -2.02, 0.14], [0, 0.34, -2.03]]}]}, "structure": {"cell": {"a": 7.48}, "sites": [["Ca", "2a", 0, 0, 0], ["Fe", "6b", 0, 0.5, 0.5], ["Ti", "8c", 0.25, 0.25, 0.25], ["O", "24g", 0, 0.1882, 0.2986]], "relaxed_in": "r²SCAN+U (U = 2.5 eV on Fe and 1.4 eV on Ti)", "starting_structure": "a measured one from the Crystallography Open Database"}, "ground_state": {"method": "r²SCAN+U", "program": "dft", "energy_above_hull_meV_per_atom": 29, "magnetic_order": "ferromagnetic", "kind_of_order_is_decided_in_this_method": false}, "notes_on_the_results": {"notes": ["The structure's stability wasn't tested in HSE06. In r²SCAN+U a vibration at Γ is imaginary, at 39i cm⁻¹.", "The remaining notes are on the crystal's structure and ground state.", "The magnetic order is undecided, since the lowest states are too close to rank with confidence.", "The gap depends on the order: in r²SCAN+U and on the same k-points, another state, with opposed spins and no net moment, has a gap that is 0.12 eV wider."]}, "run_times": {"this_property": ["HSE06 single point (20 atoms, 3×3×3 k-mesh, spin-polarised): 50 s on 16 vCPUs (AMD EPYC).", "HSE06 DFPT permittivity and Born charges with their ground state (20 atoms, 3×3×3 k-mesh, 6×6×6 k-mesh for the field's response in a reduced basis, 2×2×2 k-mesh for the exact exchange in that response, spin-polarised): 15 min on 32 vCPUs (AMD EPYC).", "Together these used 8.3 vCPU-hours."]}}